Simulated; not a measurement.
{"formula": "Ti2CS", "space_group": "P6_3/mmc", "property": "a first look at the mean thermal expansion and, from orthorhombic up, each axis's", "method": {"name": "quasi-harmonic phonons in a learned potential, starting from the crystal as relaxed in r²SCAN", "program": "the learned potential PET-MAD", "settings": {"potential": "PET-MAD"}, "run_in": "PET-MAD", "by_quantity": ["bulk modulus: PET-MAD, Reuss's bound at 300 K, on a structure that the potential relaxed and DFT didn't", "Grüneisen parameter: PET-MAD, quasi-harmonic to first order, on a structure that the potential relaxed and DFT didn't, at 300 K", "heat capacity: PET-MAD, quasi-harmonic to first order, at constant pressure, on a structure that the potential relaxed and DFT didn't, at 300 K", "linear thermal expansion: PET-MAD, quasi-harmonic to first order, on a structure that the potential relaxed and DFT didn't, at 300 K; a mean over directions", "mean linear thermal expansion: PET-MAD, quasi-harmonic to first order, on a structure that the potential relaxed and DFT didn't; a mean over directions"], "in_general": "The potential, not DFT, relaxes the crystal, whose phonons are calculated with it pulled and pushed. Grüneisen's relation gives the expansion, at the volume of 0 K. A potential's phonons can change erratically with strain. Which axis expands most is often wrong. The potential gives the forces and stresses. Our own scripts relax the crystal and take its compliance and force constants by finite differences, phonopy interpolates those, and the scripts sum over the modes.", "caveats": ["This first-order formula was chosen here over the full quasi-harmonic one because it matched measured expansions better, and this crystal may have been among those compared."]}, "notes": ["Thermal expansion, quasi-harmonic to first order, in the learned potential PET-MAD, which learned r²SCAN. The potential itself relaxed the crystal, to 12.49 Å³ per atom, and every value here is for that structure, which DFT didn't relax. The phonons are on a dense mesh, with the crystal pulled and pushed a little. The axes are those of its cell in P6_3/mmc, with a = 3.20 and c = 11.29 Å. The values along them are very unsure: the length of our pulls alone can part two equivalent directions by 10 × 10⁻⁶/K, as it did when hcp Zr was treated as orthorhombic. It leaves out electrons, spins, defects, melting and other changes of phase, and any anharmonicity beyond the modes' shift with strain."], "structure": {"cell": {"a": 3.203, "c": 11.222}, "sites": [["Ti", "4f", "1/3", "2/3", 0.599], ["C", "2a", 0, 0, 0], ["S", "2c", "1/3", "2/3", 0.25]], "relaxed_in": "r²SCAN", "starting_structure": "a measured one from the Crystallography Open Database"}, "values": {"mean_linear_thermal_expansion_at_300_K_by_a_learned_potential_in_10⁻⁶/K": 9.6, "mean_linear_thermal_expansion_from_300_to_1000_K_by_a_learned_potential_in_10⁻⁶/K": 11.1, "mean_Grüneisen_parameter_at_300_K_by_a_learned_potential": 1.64, "thermal_pressure_coefficient_at_300_K_by_a_learned_potential_in_MPa/K": 4.29, "Reuss_bulk_modulus_at_300_K_by_a_learned_potential_in_GPa": "146.5 (and 154.1 at 0 K without vibrations)", "heat_capacity_at_constant_pressure_at_300_K_by_a_learned_potential_in_J/(K·mol_of_atoms)": 20.2, "thermal_expansion_along_a_at_300_K_by_a_learned_potential_in_10⁻⁶/K": 11.2, "thermal_expansion_along_b_at_300_K_by_a_learned_potential_in_10⁻⁶/K": 11.2, "thermal_expansion_along_c_at_300_K_by_a_learned_potential_in_10⁻⁶/K": 6.3}, "notes_on_the_results": {"notes": ["At 300 K the mean linear coefficient is 9.6 × 10⁻⁶/K: 11.2 across c and 6.3 along c. The mean coefficient is 3.3 at 100 K, 7.7 at 200 K, 10.5 at 400 K, 11.0 at 500 K, 11.4 at 700 K, 11.7 at 1000 K and 11.8 at 1300 K, and averages 11.1 from 300 to 1000 K. The modes and the stiffness are kept as at 0 K, so a real crystal's coefficient usually rises further when hot.", "At 300 K the coefficient is the mean Grüneisen parameter, 1.64, times the heat capacity, 2.62 J/(K cm³), over three times the bulk modulus, 149.2 GPa by Reuss's bound, all at the volume that zero-point motion gives at 0 K. The first two multiply to the thermal pressure coefficient, by which the pressure rises at fixed volume: 4.29 MPa/K.", "The lowest third of the modes, at 207 cm⁻¹ on average and with 84% of their kinetic energy on Ti, have a Grüneisen parameter of 1.56, and add 3.5 × 10⁻⁶/K to the mean coefficient. For the middle third (294 cm⁻¹, 54% on Ti) those are 1.80 and 3.7, and for the highest (506 cm⁻¹, 70% on C) 1.52 and 2.3.", "If the cell were held, the thermal pressure would grow by 4.44 across c and 3.90 along c, in MPa/K. The compliances that turn that into strain, at the volume of 0 K, are S₁₁ + S₁₂ = 3.23, S₁₃ = −0.80 and S₃₃ = 3.43 per TPa.", "Zero-point motion changes the static crystal's volume by +0.85%, and warming to 300 K by a further +0.46%. That takes the bulk modulus from the static crystal's 154.1 GPa to 146.5. The heat capacity at 300 K is 19.9 J/(K·mol of atoms) at constant volume, and 20.2 at constant pressure."], "on_the_method": {"caveats": ["The phonons are on a dense mesh, with the crystal pulled and pushed a little. The axes are those of its cell in P6_3/mmc, with a = 3.20 and c = 11.29 Å. The values along them are very unsure: the length of our pulls alone can part two equivalent directions by 10 × 10⁻⁶/K, as it did when hcp Zr was treated as orthorhombic. It leaves out electrons, spins, defects, melting and other changes of phase, and any anharmonicity beyond the modes' shift with strain."]}}, "run_times": {"this_calculation": ["The learned potential PET-MAD, relaxation (8 atoms): 11 s on 4 vCPUs (AMD EPYC).", "The learned potential PET-MAD, relaxation, and quasi-harmonic phonons in supercells (8-atom unit cell): 95 s on 4 vCPUs (AMD EPYC).", "Together these used 7.1 vCPU-minutes."]}}